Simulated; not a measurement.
{"formula": "Ni2TiSn", "space_group": "Fm-3m", "property": "relaxed structure and ground state", "method": {"name": "r²SCAN", "program": "dft", "spin_orbit_shift_from": {"band gap": "r²SCAN+SOC", "formation energy": "r²SCAN+SOC"}, "in_general": "The crystal is relaxed with density functional theory in a plane-wave PAW code, using r²SCAN, a meta-GGA functional, with spin. DFT starts from a learned potential's guess (PET-MAD or PET-OMat) where that lies near the starting structure, and from the starting structure too where the guess goes far. A few collinear magnetic orders are tried wherever a moment survives, and the relaxation keeps the starting symmetry unless such an order lowers it. All this is at 0 K, for perfectly ordered crystals, without zero-point energy, spin–orbit coupling, a Hubbard U or long-range dispersion forces.", "caveats": ["Grey tin, the reference for Sn, really lies about 0.02 eV per atom below white tin, the metal (Mehl et al., arXiv:2010.07168), and r²SCAN makes that 0.13. So a metal's formation energy can be about 0.1 eV too high for each Sn atom, as our fit to measured intermetallics also finds, with a wide scatter. That changes its energy above competing phases only as far as elemental Sn is one of those competing phases."]}, "notes": ["Grey tin, the reference for Sn, really lies about 0.02 eV per atom below white tin, the metal (Mehl et al., arXiv:2010.07168), and r²SCAN makes that 0.13. So a metal's formation energy can be about 0.1 eV too high for each Sn atom, as our fit to measured intermetallics also finds, with a wide scatter. That changes its energy above competing phases only as far as elemental Sn is one of those competing phases."], "structure": {"cell": {"a": 6.067}, "sites": [["Ni", "8c", 0.25, 0.25, 0.25], ["Ti", "4a", 0, 0, 0], ["Sn", "4b", 0.5, 0.5, 0.5]], "relaxed_in": "r²SCAN", "starting_structure": "a measured one from the Crystallography Open Database", "before_relaxation": {"space_group": "Fm-3m", "cell": {"a": 6.089}, "sites": [["Ni", "8c", 0.25, 0.25, 0.25], ["Ti", "4a", 0, 0, 0], ["Sn", "4b", 0.5, 0.5, 0.5]]}}, "values": {"volume_Å3_per_atom": 13.95, "density_g_per_cm3": 8.45, "formation_energy_eV_per_atom": -0.428, "cohesive_energy_eV_per_atom": 4.74, "band_gap_eV": 0.0, "formation_energy_with_spin_orbit_eV_per_atom": -0.427, "band_gap_with_spin_orbit_eV": 0.0, "magnetic_order": "none"}, "measured": ["Measured at an unlisted temperature: a = 6.089 Å (Jeitschko, Metallurgical Transactions 1, 3159, 1970; COD 1538588). The relaxed volume is 1.1% smaller."], "notes_on_the_results": {"notes": ["Relaxed Ni₂TiSn: space group Fm-3m, 4 atoms in the primitive cell, 13.95 Å³ per atom, 8.45 g/cm³", "Neighbours: Ni has 4 Sn at 2.63 Å, 4 Ti at 2.63 Å and 6 Ni at 3.03 Å. Ti has 8 Ni at 2.63 Å and 6 Sn at 3.03 Å. Sn has 8 Ni at 2.63 Å and 6 Ti at 3.03 Å.", "Formation energy: −0.428 eV per atom, from ferromagnetic fcc Ni (space group Fm-3m), ω-Ti (space group P6/mmm, lower in r²SCAN than its usual form) and grey Sn (space group Fd-3m).", "Magnetism: no moments. No lower state came from starting with parallel or opposed spins.", "Band gap (r²SCAN): none, so it is a metal. The density of states at the Fermi level, averaged over about 0.1 eV, is 0.58 per eV per atom.", "In r²SCAN it is a metal with spin–orbit coupling and without it. The coupling hardly changes the density of states at the Fermi level.", "In r²SCAN the coupling raises the formation energy by 0.001 eV per atom, to −0.427."]}, "run_times": {"this_calculation": ["r²SCAN single point, 7 runs: from 4 s (4 atoms, 8×8×8 k-mesh, light settings) to 10 s (8 atoms, 256 k-points, spin-polarised, light settings) on 4 vCPUs (Intel Xeon), summing to 43 s.", "r²SCAN relaxation, 2 runs (4 atoms): 6 s (9×9×9 k-mesh, 5 steps) and 12 s (16×16×16 k-mesh, 3 steps) on 4 vCPUs (Intel Xeon).", "r²SCAN single point with band energies (4 atoms, 9×9×9 k-mesh, bands at 132 k-points): 5 s on 4 vCPUs (AMD EPYC).", "r²SCAN single point with density of states (4 atoms, 14×14×14 k-mesh): 7 s on 4 vCPUs (Intel Xeon).", "r²SCAN+SOC single point with density of states (4 atoms, 14×14×14 k-mesh): 7 s on 16 vCPUs (Intel Xeon).", "Together these used 6.7 vCPU-minutes."]}}